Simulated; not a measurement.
{"formula": "Bi2W2O9", "space_group": "Pbcn", "property": "surface energy and band edges", "of": {"face": "(0 1 0)", "termination": "2 O, with 4 O at 0.13 Å beneath it as cut"}, "method": {"name": "r²SCAN on a slab, with HSE06 for the band edges that are marked so", "program": "dft", "known_error": "In our tests on ten faces, ionisation energies were on average 0.4 eV off in HSE06 and 0.8 in r²SCAN, and up to 1.1 and 1.7 too low (MgO), and seven faces' affinities 0.3 and 0.4 eV off on average, and up to 0.9 and 1.2; the surface energy is untested."}, "notes": ["The cut parts a slightly buckled plane of atoms, and a face that ends in the whole plane can have very different values.", "The cut breaks 9.2 Bi–O (2.18 to 2.52 Å) and 6.1 W–O (1.79 to 2.16 Å) bonds per nm², for the two new faces together.", "The slab is bare and stoichiometric. A learned potential (PET-OMat) chose its cut and starting positions, from which r²SCAN relaxed it, with its middle held. A reconstruction may have been missed."], "caution": "Some of these results are doubtful; see the notes after them.", "structure": {"cell": {"a": 23.836, "b": 5.436, "c": 5.458}, "sites": [["Bi", "8d", 0.1963, 0.2282, 0.1342], ["W", "8d", 0.0764, 0.2543, 0.6666], ["O", "4c", 0, 0.6911, 0.25], ["O", "8d", 0.0655, 0.0424, 0.4254], ["O", "8d", 0.0879, 0.4694, 0.9937], ["O", "8d", 0.1515, 0.1809, 0.7268], ["O", "8d", 0.2498, 0.012, 0.4141]], "relaxed_in": "r²SCAN", "starting_structure": "a measured one from the Crystallography Open Database", "slab": {"atoms": 156, "thickness_A": 16.3, "surface_cell": {"a": 5.46, "b": 23.84, "gamma": 90.0}}}, "values": {"surface_energy_J_per_m2": 0.82, "ionisation_energy_eV": 7.52, "electron_affinity_eV": 4.7, "ionisation_energy_hse06_eV": 8.06, "electron_affinity_hse06_eV": 4.47, "gap_at_face_eV": 2.82, "tensile_surface_stress_averaged_over_directions_N_per_m": 0.3, "outer_atoms_move_out_from_slab_middle_A": {"O": -0.02}}, "ground_state": {"method": "r²SCAN", "program": "dft", "energy_above_hull_meV_per_atom": 0, "magnetic_order": "none"}, "notes_on_the_results": {"notes": ["Relaxing forms new W–O bonds of 1.71 Å in place of severed ones.", "It moves O atoms by up to 2.6 Å, so the values are of a face that has rearranged, and may no longer end as it was cut.", "The surface stress isn't converged with thickness: a thinner slab gives 0.6 N/m.", "The values leave out spin–orbit coupling, which takes the crystal's gap from 2.82 to 2.73 eV, and can move both band edges.", "Another cut of this face, which the learned potential puts about as low or lower, wasn't calculated to the end or failed a check.", "The remaining notes are on the crystal's structure and ground state.", "The crystal's relaxation began in space group Pna2_1 with 52 atoms in the primitive cell, and ended within 0.03 Å of the higher symmetry of space group Pbcn.", "Without spin–orbit coupling, a wide gap in r²SCAN of an oxide of Bi is typically within about 10% of the measured edge of absorption."]}, "run_times": {"this_property": ["The learned potential PET-OMat, first guess at the structure, which DFT may not use (52 atoms): 21 s on 4 vCPUs (AMD EPYC).", "The learned potential PET-OMat, screening and relaxations of candidate slabs, 4 runs: from 5.6 min (at most 128 atoms, 1 face) to 25 min (at most 200 atoms, 9 faces) on 16 vCPUs, summing to 48 min.", "r²SCAN relaxation in a fixed cell, 8 runs (cell with vacuum): from 86 s (104 atoms, 3 k-points, 12 steps) to 8.4 min (156 atoms, 3 k-points, 13 steps) on 16 vCPUs, summing to 25 min.", "r²SCAN single point, 11 runs: from 17 s (52 atoms, 9 k-points, cell with vacuum) to 94 s (156 atoms, 4 k-points, cell with vacuum) on 16 vCPUs (AMD EPYC), summing to 11 min.", "r²SCAN single point, 2 runs (52 atoms, 20 k-points): 48 to 49 s each on 4 vCPUs (AMD EPYC).", "r²SCAN single point with band energies, 4 runs: from 17 s (52 atoms, 18 k-points, bands at 1 k-point) to 4.4 min (104 atoms, 16 k-points, bands at 38 k-points, cell with vacuum) on 16 vCPUs (AMD EPYC), summing to 13 min.", "HSE06 single point with band energies (52 atoms, 18 k-points, bands at 4 k-points): 2.1 min on 32 vCPUs (AMD EPYC).", "HSE06 single point, 2 runs (cell with vacuum): 94 s (52 atoms, 9 k-points) and 5.0 min (104 atoms, 3 k-points) on 16 vCPUs (AMD EPYC).", "Together these used 29 vCPU-hours.", "These runs were for 5 cuts of its faces together."]}}